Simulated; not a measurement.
{"material": "MgS/Ge₀.₉₆₈₇₅Sn₀.₀₃₁₂₅ on GaAs(110)", "family": "junctions between semiconductors of different families", "design": {"substrate": "GaAs", "face": "110", "first": "MgS", "second": "Ge0.96875Sn0.03125"}, "junction": "MgS/Ge₀.₉₆₈₇₅Sn₀.₀₃₁₂₅ on GaAs(110)", "substrate": "GaAs", "face": "110", "method": "VASP. Each layer is strained to the substrate's lattice and relaxed in r²SCAN+rVV10. Its band edges are HSE06's, plus the shift that spin–orbit coupling gives the valence edge in r²SCAN. A superlattice of the two, relaxed in r²SCAN, lines them up. An alloy's conduction edge is the centre of its lowest unfolded valley. Its valence edge comes from the centre of its cell's three top levels, split again by the standard three-band formula, with its parents' calculated splitting under this strain and the cell's own strength of spin–orbit coupling.", "check_against_measurements": {"summary": "Against 14 measured junctions between families, the barrier for holes missed by 0.38 eV on average and by up to 0.75. Ten have germanium or its tin alloy as one side, six of them from one laboratory, and all ten steps came out too large in size. Only two join a III–V to a II–VI, and both came out about 0.2 eV too small. The other two, with silicon and copper chloride, came out 0.6 eV too small, and silicon-rich layers were left out of these rules after that was seen. Ten were measured on (001), where the offset depends on the interface's make-up, and all were calculated on (110). Barriers for electrons missed by 0.34 on average, their changes were no better than predicting none, and the gaps weren't scored.", "properties": {"barrier for holes": {"bar": "missed, with values 0.38 eV off on average against a bar of 0.34, though its error in a change is 0.17 where predicting no change has 0.49", "least_change_taken_as_resolved": "0.65 eV"}}, "failed": {"barrier for electrons": "an error in a change of 0.34 eV, against a bar of 0.17 and 0.33 for predicting no change"}}, "limits": "The atoms are at rest and the interfaces abrupt. Each layer is taken as coherent and uniform, whether or not it could be grown so. This method's gaps are mostly too small, by up to about 0.3 eV in cubic III–V compounds, 0.5 in cubic II–VI ones and 0.9 in ZnO, so it can close a narrow gap that is really open. Real interfaces between families mix and dope each other, which is left out. Against the centre of the top levels in cells of 256 atoms, in r²SCAN without spin–orbit coupling, an alloy's valence edge was mostly within 0.04 eV, but up to 0.12 too low in alloys of very unlike anions, whose highest, partly localised level lay up to 0.18 above it. The small cell also mixes the valleys, so the conduction edge can lie 0.3 eV above the cell's lowest level, and is then uncertain by about 0.1.", "definition": "A barrier is the step in energy that a carrier meets in passing from the first layer into the second, as the mean of the superlattice's two interfaces. For electrons it is the second layer's conduction edge less the first's, and for holes the first layer's valence edge less the second's.", "barriers_eV": {"HSE06": {"electrons": -0.577, "holes": -3.3}, "HSE06 with spin–orbit coupling": {"electrons": -0.577, "holes": -3.376}}, "alignment_as_calculated": "of type I, with both carriers in the second layer, though its smaller barrier is near enough to zero for the method's error to change the type", "first_layer": {"material": "MgS", "cell": "four atoms", "unstrained_a_by_Vegards_law_A": 5.647, "mean_strain_in_plane_percent": 0.07, "strain_along_growth_axis_percent": -0.15, "mean_tensile_stress_in_plane_GPa": -0.1, "mean_bond_lengths_A": {"Mg–S": 2.445}, "band_gap_eV": {"HSE06": 4.554, "HSE06 with spin–orbit coupling": 4.532}, "HSE06_valleys_above_conduction_edge_eV": {"Γ": [0.0], "X": [0.29, 0.29, 0.29], "Δ": [0.49, 0.49, 0.5], "L": [1.71, 1.71, 1.72, 1.72]}, "r2SCAN_splitting_of_top_two_valence_bands_eV": 0.009, "structure_before_relaxing": {"cell_A": [[3.996, 0.0, 0.0], [0.0, 5.651, 0.0], [0.0, 0.0, 3.991]], "symbols": ["Mg", "S", "Mg", "S"], "positions_A": [[0.0, 0.0, 0.998], [0.0, 1.413, 2.994], [1.998, 2.826, 2.994], [1.998, 4.238, 0.998]]}, "structure_after_relaxing": {"cell_A": [[3.996, 0.0, 0.0], [0.0, 5.651, 0.0], [0.0, 0.0, 3.987]], "symbols": ["Mg", "S", "Mg", "S"], "positions_A": [[-0.0, -0.001, 0.997], [0.0, 1.414, 2.99], [1.998, 2.824, 2.99], [1.998, 4.239, 0.997]]}}, "second_layer": {"material": "Ge0.96875Sn0.03125", "cell": "one special quasirandom structure of 32 atoms", "unstrained_a_by_Vegards_law_A": 5.678, "mean_strain_in_plane_percent": -0.48, "strain_along_growth_axis_percent": 0.33, "mean_tensile_stress_in_plane_GPa": -0.9, "mean_bond_lengths_A": {"Ge–Ge": 2.446, "Ge–Sn": 2.568}, "band_gap_eV": {"HSE06": 0.676, "HSE06 with spin–orbit coupling": 0.579}, "HSE06_valleys_above_conduction_edge_eV": {"L": [0.09, 0.09, 0.0, 0.0], "Γ": [0.05], "Δ": [0.32, 0.32, 0.27], "X": [0.48, 0.48, 0.4]}, "splitting_of_top_two_valence_bands_from_its_parents_under_this_strain_eV": 0.04, "small_cells_own_highest_level_above_the_valence_edge_eV": 0.0, "structure_before_relaxing": {"cell_A": [[7.992, 0.0, 0.0], [0.0, 11.302, 0.0], [0.0, 0.0, 8.053]], "symbols": ["Ge", "Ge", "Ge", "Ge", "Ge", "Ge", "Ge", "Ge", "Ge", "Ge", "Ge", "Ge", "Ge", "Ge", "Ge", "Ge", "Ge", "Ge", "Ge", "Ge", "Ge", "Ge", "Ge", "Ge", "Ge", "Ge", "Ge", "Ge", "Ge", "Sn", "Ge", "Ge"], "positions_A": [[0.0, 0.0, 1.007], [0.0, 1.413, 3.02], [1.998, 2.826, 3.02], [1.998, 4.238, 1.007], [0.0, 0.0, 5.033], [0.0, 1.413, 7.046], [1.998, 2.826, 7.046], [1.998, 4.238, 5.033], [0.0, 5.651, 1.007], [0.0, 7.064, 3.02], [1.998, 8.476, 3.02], [1.998, 9.889, 1.007], [0.0, 5.651, 5.033], [0.0, 7.064, 7.046], [1.998, 8.476, 7.046], [1.998, 9.889, 5.033], [3.996, 0.0, 1.007], [3.996, 1.413, 3.02], [5.994, 2.826, 3.02], [5.994, 4.238, 1.007], [3.996, 0.0, 5.033], [3.996, 1.413, 7.046], [5.994, 2.826, 7.046], [5.994, 4.238, 5.033], [3.996, 5.651, 1.007], [3.996, 7.064, 3.02], [5.994, 8.476, 3.02], [5.994, 9.889, 1.007], [3.996, 5.651, 5.033], [3.996, 7.064, 7.046], [5.994, 8.476, 7.046], [5.994, 9.889, 5.033]]}, "structure_after_relaxing": {"cell_A": [[7.992, 0.0, 0.0], [0.0, 11.302, 0.0], [0.0, 0.0, 8.057]], "symbols": ["Ge", "Ge", "Ge", "Ge", "Ge", "Ge", "Ge", "Ge", "Ge", "Ge", "Ge", "Ge", "Ge", "Ge", "Ge", "Ge", "Ge", "Ge", "Ge", "Ge", "Ge", "Ge", "Ge", "Ge", "Ge", "Ge", "Ge", "Ge", "Ge", "Sn", "Ge", "Ge"], "positions_A": [[-0.0, 0.027, 1.023], [0.0, 1.409, 3.021], [1.981, 2.805, 3.021], [1.982, 4.212, 1.023], [0.0, 0.026, 5.019], [0.0, 1.411, 7.049], [1.998, 2.828, 7.049], [1.982, 4.212, 5.019], [0.0, 5.657, 1.008], [-0.0, 7.061, 3.021], [1.997, 8.477, 3.021], [1.982, 9.91, 1.022], [-0.0, 5.657, 5.035], [-0.0, 7.07, 7.049], [1.914, 8.557, 7.049], [1.982, 9.91, 5.02], [3.996, 0.004, 1.007], [3.996, 1.409, 3.021], [6.011, 2.805, 3.021], [6.01, 4.212, 1.023], [3.996, 0.004, 5.035], [3.996, 1.41, 7.049], [5.994, 2.828, 7.049], [6.01, 4.212, 5.019], [3.996, 5.577, 1.093], [3.996, 7.053, 3.021], [5.995, 8.477, 3.021], [6.01, 9.91, 1.022], [3.996, 5.577, 4.949], [3.996, 7.058, 7.049], [6.078, 8.557, 7.049], [6.01, 9.91, 5.02]]}}, "superlattice_before_relaxing": {"cell_A": [[7.992, 0.0, 0.0], [0.0, 11.302, 0.0], [0.0, 0.0, 32.061]], "symbols": ["Mg", "S", "Mg", "S", "Mg", "S", "Mg", "S", "Mg", "S", "Mg", "S", "Mg", "S", "Mg", "S", "Mg", "S", "Mg", "S", "Mg", "S", "Mg", "S", "Mg", "S", "Mg", "S", "Mg", "S", "Mg", "S", "Mg", "S", "Mg", "S", "Mg", "S", "Mg", "S", "Mg", "S", "Mg", "S", "Mg", "S", "Mg", "S", "Mg", "S", "Mg", "S", "Mg", "S", "Mg", "S", "Mg", "S", "Mg", "S", "Mg", "S", "Mg", "S", "Ge", "Ge", "Ge", "Ge", "Ge", "Ge", "Ge", "Ge", "Ge", "Ge", "Ge", "Ge", "Ge", "Ge", "Ge", "Ge", "Ge", "Ge", "Ge", "Ge", "Ge", "Ge", "Ge", "Ge", "Ge", "Ge", "Ge", "Ge", "Ge", "Sn", "Ge", "Ge", "Ge", "Ge", "Ge", "Ge", "Ge", "Ge", "Ge", "Ge", "Ge", "Ge", "Ge", "Ge", "Ge", "Ge", "Ge", "Ge", "Ge", "Ge", "Ge", "Ge", "Ge", "Ge", "Ge", "Ge", "Ge", "Ge", "Ge", "Ge", "Ge", "Sn", "Ge", "Ge"], "positions_A": [[0.0, 11.301, 0.997], [0.0, 1.414, 2.99], [1.998, 2.824, 2.99], [1.998, 4.239, 0.997], [0.0, 11.301, 4.984], [0.0, 1.414, 6.977], [1.998, 2.824, 6.977], [1.998, 4.239, 4.984], [0.0, 11.301, 8.971], [0.0, 1.414, 10.964], [1.998, 2.824, 10.964], [1.998, 4.239, 8.971], [0.0, 11.301, 12.958], [0.0, 1.414, 14.951], [1.998, 2.824, 14.951], [1.998, 4.239, 12.958], [0.0, 5.65, 0.997], [0.0, 7.065, 2.99], [1.998, 8.475, 2.99], [1.998, 9.89, 0.997], [0.0, 5.65, 4.984], [0.0, 7.065, 6.977], [1.998, 8.475, 6.977], [1.998, 9.89, 4.984], [0.0, 5.65, 8.971], [0.0, 7.065, 10.964], [1.998, 8.475, 10.964], [1.998, 9.89, 8.971], [0.0, 5.65, 12.958], [0.0, 7.065, 14.951], [1.998, 8.475, 14.951], [1.998, 9.89, 12.958], [3.996, 11.301, 0.997], [3.996, 1.414, 2.99], [5.994, 2.824, 2.99], [5.994, 4.239, 0.997], [3.996, 11.301, 4.984], [3.996, 1.414, 6.977], [5.994, 2.824, 6.977], [5.994, 4.239, 4.984], [3.996, 11.301, 8.971], [3.996, 1.414, 10.964], [5.994, 2.824, 10.964], [5.994, 4.239, 8.971], [3.996, 11.301, 12.958], [3.996, 1.414, 14.951], [5.994, 2.824, 14.951], [5.994, 4.239, 12.958], [3.996, 5.65, 0.997], [3.996, 7.065, 2.99], [5.994, 8.475, 2.99], [5.994, 9.89, 0.997], [3.996, 5.65, 4.984], [3.996, 7.065, 6.977], [5.994, 8.475, 6.977], [5.994, 9.89, 4.984], [3.996, 5.65, 8.971], [3.996, 7.065, 10.964], [5.994, 8.475, 10.964], [5.994, 9.89, 8.971], [3.996, 5.65, 12.958], [3.996, 7.065, 14.951], [5.994, 8.475, 14.951], [5.994, 9.89, 12.958], [-0.0, 0.027, 16.971], [-0.0, 1.409, 18.969], [1.981, 2.805, 18.969], [1.982, 4.212, 16.971], [-0.0, 0.026, 20.967], [-0.0, 1.411, 22.997], [1.998, 2.828, 22.997], [1.982, 4.212, 20.967], [-0.0, 5.657, 16.955], [-0.0, 7.061, 18.969], [1.997, 8.477, 18.969], [1.982, 9.91, 16.97], [-0.0, 5.657, 20.983], [-0.0, 7.07, 22.997], [1.914, 8.557, 22.997], [1.982, 9.91, 20.968], [3.996, 0.004, 16.955], [3.996, 1.409, 18.969], [6.011, 2.805, 18.969], [6.01, 4.212, 16.971], [3.996, 0.004, 20.983], [3.996, 1.41, 22.997], [5.994, 2.828, 22.997], [6.01, 4.212, 20.967], [3.996, 5.577, 17.041], [3.996, 7.053, 18.969], [5.995, 8.477, 18.969], [6.01, 9.91, 16.97], [3.996, 5.577, 20.897], [3.996, 7.058, 22.997], [6.078, 8.557, 22.997], [6.01, 9.91, 20.968], [-0.0, 0.027, 25.028], [-0.0, 1.409, 27.026], [1.981, 2.805, 27.026], [1.982, 4.212, 25.028], [-0.0, 0.026, 29.024], [-0.0, 1.411, 31.054], [1.998, 2.828, 31.054], [1.982, 4.212, 29.024], [-0.0, 5.657, 25.012], [-0.0, 7.061, 27.026], [1.997, 8.477, 27.026], [1.982, 9.91, 25.027], [-0.0, 5.657, 29.039], [-0.0, 7.07, 31.054], [1.914, 8.557, 31.054], [1.982, 9.91, 29.024], [3.996, 0.004, 25.012], [3.996, 1.409, 27.026], [6.011, 2.805, 27.026], [6.01, 4.212, 25.028], [3.996, 0.004, 29.04], [3.996, 1.41, 31.054], [5.994, 2.828, 31.054], [6.01, 4.212, 29.024], [3.996, 5.577, 25.098], [3.996, 7.053, 27.026], [5.995, 8.477, 27.026], [6.01, 9.91, 25.027], [3.996, 5.577, 28.954], [3.996, 7.058, 31.054], [6.078, 8.557, 31.054], [6.01, 9.91, 29.024]]}, "superlattice_after_relaxing": {"cell_A": [[7.992, 0.0, 0.0], [0.0, 11.302, 0.0], [0.0, 0.0, 32.061]], "symbols": ["Mg", "S", "Mg", "S", "Mg", "S", "Mg", "S", "Mg", "S", "Mg", "S", "Mg", "S", "Mg", "S", "Mg", "S", "Mg", "S", "Mg", "S", "Mg", "S", "Mg", "S", "Mg", "S", "Mg", "S", "Mg", "S", "Mg", "S", "Mg", "S", "Mg", "S", "Mg", "S", "Mg", "S", "Mg", "S", "Mg", "S", "Mg", "S", "Mg", "S", "Mg", "S", "Mg", "S", "Mg", "S", "Mg", "S", "Mg", "S", "Mg", "S", "Mg", "S", "Ge", "Ge", "Ge", "Ge", "Ge", "Ge", "Ge", "Ge", "Ge", "Ge", "Ge", "Ge", "Ge", "Ge", "Ge", "Ge", "Ge", "Ge", "Ge", "Ge", "Ge", "Ge", "Ge", "Ge", "Ge", "Ge", "Ge", "Ge", "Ge", "Sn", "Ge", "Ge", "Ge", "Ge", "Ge", "Ge", "Ge", "Ge", "Ge", "Ge", "Ge", "Ge", "Ge", "Ge", "Ge", "Ge", "Ge", "Ge", "Ge", "Ge", "Ge", "Ge", "Ge", "Ge", "Ge", "Ge", "Ge", "Ge", "Ge", "Ge", "Ge", "Sn", "Ge", "Ge"], "positions_A": [[0.0, 11.179, 1.046], [0.0, 1.169, 3.103], [1.988, 2.548, 3.007], [1.966, 4.002, 1.011], [0.0, 11.027, 5.05], [0.0, 1.163, 7.015], [1.996, 2.568, 6.971], [1.998, 3.99, 4.983], [0.0, 11.047, 8.998], [-0.0, 1.162, 10.985], [1.997, 2.563, 10.926], [1.997, 3.99, 8.953], [-0.0, 11.042, 12.973], [-0.0, 1.222, 14.955], [1.998, 2.659, 14.92], [1.995, 3.998, 12.884], [0.0, 5.488, 1.023], [0.0, 6.826, 3.062], [1.995, 8.219, 2.98], [1.98, 9.74, 1.016], [0.0, 5.395, 5.029], [0.0, 6.816, 7.009], [1.997, 8.222, 6.972], [2.0, 9.633, 4.979], [0.0, 5.398, 8.994], [-0.0, 6.815, 10.986], [1.997, 8.219, 10.928], [1.997, 9.644, 8.953], [-0.0, 5.389, 12.975], [-0.0, 6.878, 14.956], [2.002, 8.307, 14.913], [1.998, 9.658, 12.885], [3.996, 11.153, 1.029], [3.996, 1.177, 3.077], [6.003, 2.548, 3.007], [6.025, 4.002, 1.011], [3.996, 11.038, 5.035], [3.996, 1.165, 7.01], [5.995, 2.568, 6.971], [5.993, 3.99, 4.983], [3.996, 11.048, 8.995], [3.996, 1.163, 10.986], [5.995, 2.563, 10.926], [5.995, 3.99, 8.953], [3.996, 11.043, 12.978], [3.996, 1.224, 14.963], [5.994, 2.659, 14.92], [5.996, 3.998, 12.884], [3.996, 5.354, 1.207], [3.996, 6.832, 3.134], [5.997, 8.219, 2.98], [6.012, 9.74, 1.016], [3.996, 5.391, 5.081], [3.996, 6.822, 7.04], [5.995, 8.222, 6.972], [5.992, 9.633, 4.979], [3.996, 5.392, 9.008], [3.996, 6.817, 10.987], [5.994, 8.219, 10.928], [5.994, 9.644, 8.953], [3.996, 5.379, 12.96], [3.996, 6.872, 14.922], [5.99, 8.307, 14.913], [5.994, 9.658, 12.885], [-0.0, 0.076, 17.07], [-0.0, 1.693, 18.912], [1.986, 3.1, 18.965], [2.002, 4.366, 16.881], [-0.0, 0.309, 20.93], [0.0, 1.689, 22.966], [2.0, 3.099, 23.01], [1.977, 4.47, 20.978], [-0.0, 5.753, 17.084], [-0.0, 7.351, 18.961], [1.994, 8.769, 18.998], [2.004, 9.992, 16.887], [-0.0, 5.919, 20.961], [-0.0, 7.34, 22.973], [1.915, 8.825, 23.008], [1.977, 10.186, 20.991], [3.996, 0.094, 17.091], [3.996, 1.701, 18.959], [6.005, 3.1, 18.965], [5.99, 4.366, 16.881], [3.996, 0.271, 20.964], [3.996, 1.682, 22.975], [5.992, 3.099, 23.01], [6.014, 4.47, 20.978], [3.996, 5.771, 17.053], [3.996, 7.36, 18.918], [5.998, 8.769, 18.998], [5.987, 9.992, 16.887], [3.996, 5.826, 20.824], [3.996, 7.32, 22.935], [6.077, 8.825, 23.008], [6.015, 10.186, 20.991], [0.0, 0.295, 24.988], [0.0, 1.674, 26.985], [1.98, 3.075, 27.035], [1.982, 4.487, 25.036], [0.0, 0.306, 28.985], [0.0, 1.527, 31.097], [1.997, 2.923, 30.905], [1.983, 4.517, 29.022], [0.0, 5.927, 24.984], [0.0, 7.329, 26.99], [1.996, 8.743, 27.032], [1.983, 10.181, 25.035], [0.0, 5.96, 29.013], [0.0, 7.208, 31.123], [1.935, 8.651, 30.929], [1.987, 10.197, 29.025], [3.996, 0.274, 24.983], [3.996, 1.682, 26.987], [6.012, 3.075, 27.035], [6.01, 4.487, 25.036], [3.996, 0.295, 28.997], [3.996, 1.53, 31.103], [5.995, 2.923, 30.905], [6.009, 4.517, 29.022], [3.996, 5.853, 25.059], [3.996, 7.328, 26.993], [5.996, 8.743, 27.032], [6.009, 10.18, 25.035], [3.996, 5.886, 28.942], [3.996, 7.128, 31.207], [6.057, 8.651, 30.929], [6.004, 10.197, 29.025]]}, "run_times": ["r²SCAN+rVV10 relaxation of a strained layer in VASP, 2 runs (4 to 32 atoms): 64 to 2,249 s each on 16 vCPUs (AMD EPYC, Intel Xeon).", "r²SCAN and HSE06 levels of a strained layer in VASP, 2 runs (4 to 32 atoms): 69 to 3,306 s each on 16 vCPUs (AMD EPYC, Intel Xeon).", "r²SCAN levels of a strained layer, without and with spin–orbit coupling, in VASP, 2 runs (4 to 32 atoms): 46 to 1,308 s each on 16 vCPUs (AMD EPYC).", "r²SCAN relaxation of the superlattice in VASP (128 atoms): 4,143 s on 60 vCPUs (AMD EPYC)."]}